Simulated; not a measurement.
{"formula": "La4InSi3", "space_group": "Pmm2", "property": "magnetic moments under pressure", "method": {"name": "r²SCAN, from cells of slightly less and more volume with the shape and atoms relaxed, at 0 K", "program": "dft", "known_error": "In our tests of r²SCAN on three strongly magnetic metals, the net moment's fall with pressure was within 12% of the measured one in two of them, but three times too small in YFe₂, and in 29 crystals whose d ln m/d ln V was 1 or more, another meta-GGA found no magnetic order in half, and typically differed by a factor of two in the rest."}, "notes": ["The remaining notes are on the crystal's structure and ground state.", "r²SCAN can give a metal moments that are too large, or that the real one lacks, and can choose the wrong order."], "values": {"log_moment_slope_with_log_volume": 0.16, "hydrostatic_bulk_modulus_GPa": 63.5}, "structure": {"cell": {"a": 4.147, "b": 4.611, "c": 11.605}, "sites": [["La", "1a", 0, 0, 0], ["La", "1b", 0, 0.5, 0.4849], ["La", "1c", 0.5, 0, 0.2742], ["La", "1d", 0.5, 0.5, 0.7853], ["In", "1a", 0, 0, 0.7015], ["Si", "1b", 0, 0.5, 0.2003], ["Si", "1c", 0.5, 0, 0.5534], ["Si", "1d", 0.5, 0.5, 0.0718]], "relaxed_in": "r²SCAN", "starting_structure": "a guess, made by putting other elements into another crystal's structure, and relaxing or resizing it with learned potentials"}, "ground_state": {"method": "r²SCAN", "program": "dft", "energy_above_hull_meV_per_atom": 29, "magnetic_order": "ferrimagnetic", "kind_of_order_is_decided_in_this_method": false}, "notes_on_the_results": {"notes": ["With 2% less and more volume (steps of 0.02 in ln V), and the shape and atoms relaxed, in the same magnetic order, the pressure changes by +1.32 and −1.22 GPa, which is a bulk modulus of 63.5 GPa. Each 1% of volume changes a by 0.36%, b by 0.31% and c by 0.33%.", "The integral of the spin density's size, which is 0.26 μB per atom, changes by −0.40% when squeezed and by +0.26% when stretched, so d ln m/d ln V is 0.16."]}, "run_times": {"this_property": ["r²SCAN relaxation in a fixed cell, 6 runs (8 atoms, 384 k-points, spin-polarised): from 32 s (2 steps) to 70 s (4 steps) on 16 vCPUs (AMD EPYC), summing to 4.9 min."]}}